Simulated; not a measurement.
{"formula": "Cu2HgSiTeS3", "space_group": "Cm", "property": "point defect", "of": {"defect": "Te vacancy"}, "method": {"name": "HSE06 supercell at one k-point, with the atoms held where r²SCAN left them after a search in PBEsol, and corrected for its size", "program": "VASP 6.6.1, with our DFT code for the band gap and the permittivities, and pydefect 0.10.1 for the correction", "known_error": "Seven anion vacancies' levels were 0.5 eV from measured ones on average."}, "notes": ["Charges from +2 to −2 were calculated, in a supercell of 48 atoms whose images lie 10.3 Å apart. There, at one mean-value k-point, away from Γ, VASP relaxed 14 defect structures with PBEsol, and then, with r²SCAN, the best at each charge that the defect held. A relaxation stops, often at its first step in the second functional, once it is predicted to gain under 4 meV more in the first or 8 meV in the second, and that gain is counted. One that runs out of steps may have up to 50 meV left. The size correction (after Kumagai and Oba) uses a static permittivity of 12 to 21 by axis.", "VASP then ran HSE06 on four of the defect's structures and on the perfect cell, with the atoms held. Those are the states that were stable in r²SCAN or might become so, and the hybrid hasn't tested any other charge. The valence-band top is the perfect cell's highest level, moved by r²SCAN's step from its k-point to the true top, and the gap of 1.2 eV is HSE06's by our DFT code. These values leave out spin–orbit coupling, which hardly changes the ground state's gap.", "The remaining notes are on the crystal's structure and ground state.", "r²SCAN puts Cu's and Ag's filled d levels too high, so such a compound's gap is typically 0.6 to 1.1 eV too narrow, and can close."], "caution": "Some of these results are doubtful; see the notes after them.", "values": {"host_band_gap_eV": 1.21}, "structure": {"cell": {"a": 8.026, "b": 7.975, "c": 6.559, "beta": 125.86}, "sites": [["Cu", "4b", 0, 0.2242, 0], ["Hg", "2a", 0.4974, 0, 0.4831], ["Si", "2a", 0.9566, 0, 0.454], ["Te", "2a", 0.341, 0, 0.7563], ["S", "2a", 0.8876, 0, 0.7272], ["S", "4b", 0.348, 0.2834, 0.2122]], "relaxed_in": "r²SCAN", "starting_structure": "a calculated one from the Open Quantum Materials Database"}, "ground_state": {"method": "r²SCAN", "program": "our DFT code", "energy_above_hull_meV_per_atom": 91, "magnetic_order": "none"}, "notes_on_the_results": {"notes": ["As the Fermi level rises through the gap, the defect's charge seems to go from +2 to 0, then −1. (+2/0) isn't settled: at a charge of +1, not every starting structure settled in the search for a distortion that traps its electron. Whatever that state's energy, the charges +2 and 0 cross 0.06 eV above the valence-band top and 1.15 eV below the conduction-band bottom. The charge of 0 may not be stable at all, since the state at a charge of +1 may lie lower. (0/−1) isn't settled, and came out 1.00 eV above the valence-band top and 0.20 eV below the conduction-band bottom.", "Counting from the valence-band top, the study from r²SCAN's energies, in the same gap, has (0/−1) at 1.07 eV.", "At a charge of +2, its nearest Si (at first 2.51 Å away) moves about 0.5 Å outwards, its 2 nearest Cu (at first 2.58 Å away) move about 0.45 Å outwards, and its nearest Hg (at first 2.72 Å away) moves about 0.45 Å outwards. At a charge of 0, one Hg atom nearby moves 2.6 Å, into the empty site, and then has 1 Si at 2.63 Å and 2 Cu at 2.78 Å. At a charge of −1, with one unpaired electron and 50% of the atoms' spin on one Si and one Hg, one Hg atom nearby moves 2.5 Å, into the empty site, and then has 1 Si at 2.64 Å and 2 Cu at 2.72 Å.", "Not every starting structure settled in the search for a distortion that traps an electron at a charge of +2, so a lower state at a charge of +1 may have been missed.", "At a charge of 0 and −1 it has in effect become Hg on Te's site beside a vacancy of Hg. No barrier to that change was calculated, so a plain vacancy may persist, with other levels. Only the nearest neighbours are listed, so longer bonds may be left out."]}, "run_times": {"this_property": ["Our DFT code, r²SCAN single point (8 atoms, 60 k-points): 6 s on 4 vCPUs (AMD EPYC 9R45).", "Our DFT code, HSE06 single point with band energies (8 atoms, 80 k-points, bands at 2 k-points): 82 s on 16 vCPUs (Intel Xeon).", "Our DFT code, r²SCAN single point with band energies (8 atoms, 5×5×5 k-mesh, bands at 4 k-points): 12 s on 4 vCPUs (Intel Xeon).", "Our DFT code, r²SCAN DFPT Γ-point phonons, permittivity and Born charges with their ground state (8 atoms, 245 k-points, further k-points of its own for the field's response): 90 s on 16 vCPUs (AMD EPYC).", "pydefect, finite-size charge corrections, 17 runs: 2 to 3 s each on 4 vCPUs, summing to 36 s.", "Its runs, timed or not, include those on the perfect crystal, and the semilocal search for the defect's structures."]}}